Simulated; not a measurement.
{"formula": "TaV5Ir2", "space_group": "P-4m2", "property": "relaxed structure and formation energy", "method": {"name": "r²SCAN", "program": "our DFT code", "known_error": "On alloys and other crystals with few anions or none in our tests, it missed measured formation enthalpies by 0.05 eV per atom and volumes by 1.5% on average. Its competing phases and elements may have used any of our builds. Put on one zero, their energies agreed within 0.13 meV per atom in nine of ten, but about one magnetic run in fifty ended in another state."}, "notes": ["A learned potential took the relaxation's first steps, and DFT finished it. No distortion of lower symmetry was looked for, except any that an order of spins or orbitals brings, so the crystal may be unstable against one.", "The values with spin–orbit coupling rest on a further run, with no atom moved. All the others leave it out. In our tests on six compounds, our DFT code and VASP differed by 0.01 eV per atom on average in the coupling's effect on the formation energy.", "The hull is built from a list of measured and predicted phases of these elements, in the same method. Most of those were relaxed by a learned potential and then loosely by DFT, which in a few left the potential's cell as it was.", "In our tests the cohesive energies of 22 transition metals missed by 0.4 eV per atom on average, and a compound carries its elements' errors in proportion.", "The states at the Fermi level are averaged over about 0.1 eV.", "A label such as V1 counts that element's sites, in the structure's order.", "The formation energy is relative to bcc Ta, bcc V and fcc Ir.", "Our list of phases has no other structure of this formula, so none was compared."], "structure": {"cell": {"a": 4.811, "c": 4.871}, "sites": [["Ta", "1a", 0, 0, 0], ["V", "1d", 0, 0, 0.5], ["V", "4k", 0.2513, 0.5, 0.253], ["Ir", "2g", 0, 0.5, 0.7448]], "relaxed_in": "r²SCAN", "before_relaxation": {"source": "a calculated one from the Open Quantum Materials Database", "space_group": "P-4m2", "cell": {"a": 4.817, "c": 4.897}, "sites": [["Ta", "1a", 0, 0, 0], ["V", "1d", 0, 0, 0.5], ["V", "4k", 0.2512, 0.5, 0.2532], ["Ir", "2g", 0, 0.5, 0.7441]]}}, "values": {"formation_energy_eV_per_atom": -0.528, "energy_above_hull_meV_per_atom": 31, "cohesive_energy_eV_per_atom": 6.22, "band_gap_eV": 0.0, "states_at_fermi_level_per_eV_per_atom": 0.47, "unenhanced_sommerfeld_coefficient_mJ_per_K2_per_mol_of_atoms": 1.11, "density_g_per_cm3": 12.08, "volume_Å3_per_atom": 14.1, "magnetic_order": "none", "formation_energy_with_spin_orbit_eV_per_atom": -0.541, "band_gap_with_spin_orbit_eV": 0.0, "states_at_fermi_level_with_spin_orbit_per_eV_per_atom": 0.47, "dimensions_of_bonding": 3, "is_polar": false, "nearest_neighbours_Å": {"V–V": 2.39, "Ta–V": 2.44, "V–Ir": 2.68}, "neighbours": {"Ta": "10 V (2 at 2.44 and 8 at 2.96 Å) and 4 Ir at 2.71 Å", "V1": "2 Ta at 2.44 Å (180° apart), 4 Ir at 2.68 Å and 8 V at 2.95 Å", "V2": "8 V (2 at 2.39 to 2.42 and 6 at 2.94 to 2.99 Å), 4 Ir (1 at 2.68, 2 at 2.69 and 1 at 2.76 Å) and 2 Ta at 2.96 Å", "Ir": "10 V (4 at 2.68, 4 at 2.69 and 2 at 2.76 Å) and 2 Ta at 2.71 Å [icosahedron]"}, "lowest_mixture_of_other_formulas": [{"formula": "V3Ir", "space_group": "Pm-3n", "share_of_atoms": 0.833, "formation_energy_eV_per_atom": -0.563, "structure_is_from": "the Materials Project"}, {"formula": "Ta3Ir", "space_group": "Pm-3n", "share_of_atoms": 0.167, "formation_energy_eV_per_atom": -0.542, "structure_is_by_analogy": true}], "energy_above_that_mixture_meV_per_atom": 31}, "notes_on_the_results": {"notes": ["No lower state came from starting with parallel or opposed spins."]}, "run_times": {"relaxation_and_ground_state": ["The learned potential PET-OMat, first guess at the structure, which DFT may not use (8 atoms): 7 s on 4 vCPUs (Intel Xeon).", "Our DFT code, r²SCAN single point, 12 runs: from 11 s (8 atoms, 250 k-points, light settings) to 51 s (16 atoms, 5×5×5 k-mesh, spin-polarised, light settings) on 4 vCPUs (AMD EPYC), summing to 4.7 min.", "Our DFT code, r²SCAN relaxation (8 atoms, 320 k-points, 6 steps): 21 s on 4 vCPUs (AMD EPYC).", "Our DFT code, r²SCAN relaxation (8 atoms, 700 k-points, 4 steps): 10 s on 16 vCPUs (AMD EPYC).", "Our DFT code, r²SCAN single point with band energies (8 atoms, 392 k-points, bands at 193 k-points): 29 s on 4 vCPUs (AMD EPYC).", "Our DFT code, r²SCAN single point with density of states (8 atoms, 216 k-points, 1,728-point k-mesh for the density of states): 19 s on 4 vCPUs (AMD EPYC).", "Our DFT code, r²SCAN+SOC single point with density of states (8 atoms, 216 k-points, 1,728-point k-mesh for the density of states): 23 s on 16 vCPUs (AMD EPYC).", "Together these used 33 vCPU-minutes."]}}